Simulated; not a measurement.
{"subject": "Segregation of P in place of Mo to the coincidence interface of tetragonal MoSi2(110) with Ti(0001)", "series": ["Guests in place of Mo at the coincidence interface of tetragonal MoSi2(110) with Ti(0001), in which the guest changes", "P in place of Mo at the interfaces of MoSi2 (C11b), in which the other material or the faces that meet changes"], "method": "Plane-wave PAW r²SCAN, at a cutoff of 450 eV, with no spin–orbit coupling, zero-point energy or entropy. The periodic cell has 108 sites and one guest for every 0.71 nm² of the interface, 9.0 Å from its images. Its size is fixed, and its second interface, whose atoms are held, is 13.5 Å away across the MoSi2. The learned potential PET-MAD proposed forms at the interface from 36 starts. r²SCAN relaxed 2 of those forms, mostly the likeliest to be lowest. The perfect crystal, in a cell of 81 sites, was searched likewise. Throughout, the perfect crystal included, the guest replaces one Mo atom. It may prefer another sort of site, which isn't compared here. A guest beside a vacancy wasn't tried, and a large one may lie lower there. Nor was it tried on the sites of the Ti or inside that, where it may lie lower. Relaxations ran to 0.015 eV/Å, looser than the program's default, on 6 k-points with a Gaussian smearing of 0.25 eV. Each energy is a single point on 35 k-points, at a smearing of 0.15 eV, with a search for lower electronic states, extrapolated to no smearing. In those the program solves a few k-points and interpolates to the rest, which isn't its default, and the search's trials take a coarser mesh. The other cells' meshes are about as dense. The other methods are such single points on r²SCAN's lowest structures, scaled to their own volume of MoSi2: PBEsol (330 eV, lengths × 0.9978) and RPBE (330 eV, lengths × 1.0101). Neighbours are an element's atoms up to 1.25 times as far as its nearest. A segregation energy is a form's energy less that of the guest's lowest form in the perfect crystal, so a negative one means that the interface binds it. The perfect crystal's lowest form was also relaxed in r²SCAN in a cell of 432 sites. That changes its lowest energy by -0.09 eV in r²SCAN, -0.07 eV in PBEsol and -0.07 eV in RPBE, and the segregation energies count from there. Whether the guest would dissolve or precipitate isn't tested.", "known_errors": "In our tests on 6 cases at interfaces, twice the area moved the lowest segregation energy by 0.04 eV on average (8% of the mean size, and at most 0.11 eV), and the change in the work of separation by 0.07 eV on average (8% of the mean size, and at most 0.18 eV). Harder searches on other potentials found a form over 0.05 eV lower, in the bulk or at the interface, in none of 20 random cases, and on the faces in 4 of 20. None of those tests had a compound wire or SiO2. In MoSi2 and WSi2 a defect's energy can converge slowly with the cell's size. So a weak binding's sign may differ at a lower coverage. ", "lab_check": "Too few measurements could be compared to pass or fail our segregation energies at interfaces. Against the only one, a loosely measured enthalpy at Al's interface with Al₂O₃, r²SCAN bound the guest too weakly, by 57% of the measured size.", "clean_interface": {"method": "r²SCAN", "surface_cells_of_wire_and_partner": [4, 9], "angle_between_their_shortest_lattice_vectors_deg": 0.1, "wire_strain_percent": 0, "partner_principal_strains_percent": [2.8, 2.5], "wire_thickness_A": 13.5, "partner_thickness_A": 9.2, "wire_atoms_in_a_full_layer": 12, "wire_atoms_added_at_the_interface": 0, "wires_outer_layers": [{"atoms": 12, "spacing_from_the_partners_first_layer_A": 2.31}], "pairs_across_the_interface": {"Mo-Ti": {"shortest_A": 2.55, "within_3.77_A": {"pairs_per_nm2": 26.8, "mean_A": 3.3}}, "Si-Ti": {"shortest_A": 2.43, "within_3.25_A": {"pairs_per_nm2": 24.0, "mean_A": 2.73}}}, "work_of_separation_J_m2": 3.98, "work_of_parting_one_layer_within_the_wire_J_m2": 3.75, "found_by": "learned potentials' searches over translations and the number of the wire's formula units, with the lowest forms relaxed in r²SCAN. The orientation and termination were chosen, and the interface was kept sharp."}, "in_the_perfect_crystal": [{"form": "in place of Mo", "r²SCAN": {"site_without_the_guest": {"neighbours": "10 Si at a mean 2.60 Å and 4 Mo at a mean 3.20 Å", "Voronoi_volume_A3": 13.3}, "guest_off_that_site_A": 0.73, "guest_to_neighbours_A": {"Si": [2.26, 2.26, 2.3, 2.69, 2.69], "Mo": [2.69, 3.33, 3.33]}, "guest_Voronoi_volume_A3": 13.8, "largest_move_of_the_host_A": 0.18, "guest_Bader_charge_e": -1.48}}], "at_the_interface": [{"form": "in place of Mo, 1.8 Å from the plane (the roomiest site)", "such_places_per_nm2": 1.41, "r²SCAN": {"site_without_the_guest": {"neighbours": "1 Ti at a mean 2.55 Å, 8 Si at a mean 2.65 Å and 2 Mo at a mean 3.22 Å", "Voronoi_volume_A3": 14.7}, "guest_off_that_site_A": 0.67, "guest_to_neighbours_A": {"Si": [2.27, 2.27], "Ti": [2.47], "Mo": [2.76, 2.76]}, "guest_Voronoi_volume_A3": 14.9, "largest_move_of_the_host_A": 0.75, "guest_Bader_charge_e": -1.43, "segregation_energy_eV": -5.23}}, {"form": "in place of Mo, 4.0 Å from the plane (the tightest site)", "such_places_per_nm2": 1.41, "r²SCAN": {"site_without_the_guest": {"neighbours": "10 Si at a mean 2.60 Å and 4 Mo at a mean 3.19 Å", "Voronoi_volume_A3": 13.1}, "guest_off_that_site_A": 0.7, "guest_to_neighbours_A": {"Si": [2.2, 2.32, 2.39, 2.5, 2.62, 2.62], "Mo": [2.72, 2.72]}, "guest_Voronoi_volume_A3": 12.9, "largest_move_of_the_host_A": 0.81, "guest_Bader_charge_e": -1.38, "segregation_energy_eV": -1.17}}], "lowest_form": {"segregation_energy_eV": {"r²SCAN": -5.23, "PBEsol": -4.75, "RPBE": -4.49}, "agreement": "The methods agree on the sign. In r²SCAN, PBEsol and RPBE the interface binds the guest. They span 0.74 eV, or 14% of the largest."}, "cohesion": {"method": "The cell is parted between its two materials by 13 Å of vacuum, with a dipole correction, and relaxed. The change in the work of separation is the guest's energy on the faces less that in its lowest form at the interface (Rice and Wang's measure), so a positive one strengthens it and a negative one embrittles it. This is ideal brittle parting, with no plasticity, and it matters only as far as the guest gathers there. r²SCAN relaxed 2 forms on the faces, all but one from the potential. The two materials stay joined at the cell's second interface.", "lab_check": "This sort missed its lab check, of the sign of a guest's effect on adhesion. With the guest in the lowest form that counted on either face, r²SCAN (in some cases r²SCAN+rVV10) had the right sign in 12 of 13 cases where it lowers a measured adhesion, and in 6 of 11 where it raises one (3 of 11 before we found values on oxides' faces unsound, and stopped counting them). With the guest kept on the wire's face those were 9 of 13 and 9 of 11. Most of the measurements are loose, and a bare face can be far more reactive than a real one.", "doubts": ["Some of these results are doubtful; see the notes after them."], "with_the_guest_on_the_face_of_the_wire": {"form": "1.7 Å beyond the outermost plane of the face of MoSi2, with one Mo site left empty 3.2 Å away", "r²SCAN": {"site_without_the_guest": {"neighbours": "8 Si at a mean 2.59 Å and 2 Mo at a mean 3.15 Å"}, "guest_off_that_site_A": 3.21, "guest_to_neighbours_A": {"Si": [2.21, 2.21], "Mo": [2.65]}, "largest_move_of_the_host_A": 0.09, "guest_Bader_charge_e": -1.33, "change_in_work_function_eV": 0.73, "segregation_energy_eV": -5.6}, "change_in_work_of_separation_eV_per_guest": {"r²SCAN": -0.38, "PBEsol": -0.22, "RPBE": -0.59}, "at_this_coverage": {"r²SCAN": {"J_m2": -0.09, "percent_of_the_clean_work": -2.2}}, "agreement": "The methods agree on the sign. In r²SCAN, PBEsol and RPBE it lowers the work of this parting, which may not be the easiest. They span 0.37 eV, or 63% of the largest."}, "with_the_guest_on_the_face_of_the_other_material": "No form there counted, so there's no value, though that parting may be the easier one.", "notes_on_the_results": {"doubts": ["In r²SCAN, PBEsol and RPBE, on the faces, the cell without the guest is magnetic, and the guest can change its moments.", "The clean MoSi2 parts more easily within itself, so this isn't where the joint would break, and its own atoms may also gain by staying on the other face."]}}, "structure": {"about": "The lowest form at the interface, relaxed in r²SCAN, in Å, from the guest outwards. The interface is normal to z.", "cell": [[9.035, 0.0, 0.0], [4.496, 7.837, 0.0], [-0.394, -0.228, 22.774]], "atoms": "P 0.00 0.00 0.00; Si -1.20 -0.69 -1.80; Si 1.20 0.69 -1.80; Ti 0.02 0.02 2.47; Mo 1.11 -1.92 -1.64; Mo -1.12 1.92 -1.64; Si 0.05 -2.80 1.00; Si -0.04 2.81 0.99; Si -2.41 1.44 1.00; Si 2.42 -1.43 0.99; Si -2.51 -1.45 1.04; Si 2.51 1.45 1.08; Si 3.39 -0.65 -1.60; Si 1.12 3.26 -1.60; Si -1.12 -3.26 -1.60; Si -3.39 0.65 -1.60; Mo 0.00 0.00 -3.91; Mo -3.37 -1.95 -1.68; Mo 3.36 1.95 -1.68; Ti -1.47 -2.56 3.09; Ti -2.96 0.00 3.09; Ti 2.96 -0.04 3.11; Ti 1.44 2.59 3.11; Ti 1.50 -2.57 3.11; Ti -1.48 2.58 3.12; Mo -4.52 0.01 0.60; Mo -2.24 -3.92 0.60; Si 2.25 -1.31 -3.90; Si 0.01 -2.61 -3.90; Si -0.02 2.61 -3.90; Si -2.26 1.31 -3.90; Si -2.28 -1.32 -3.97; Si 2.28 1.32 -3.99; Si 4.55 2.63 0.31; Si -4.55 -2.64 0.31; Ti 1.35 -0.83 5.21; Ti -0.04 1.59 5.21; Ti -1.43 -0.82 5.22; Ti -4.49 -2.60 2.78; Ti 4.52 2.62 2.79; Mo 4.52 0.00 -3.91; Mo 2.25 3.92 -3.91; Si -1.11 -0.64 -6.18; Ti 3.10 1.80 5.21; Si 1.13 0.66 -6.19; Ti 0.01 -3.58 5.24; Ti -3.10 1.79 5.24; Si -4.50 -2.60 -3.90; Si 4.49 2.60 -3.91; Mo 1.13 -1.96 -6.16; Mo -1.14 1.96 -6.16; Si 5.68 3.29 -1.71; Si -5.68 -3.29 -1.71; Ti -3.10 -3.41 5.22; Ti -4.50 -0.99 5.22; Si 3.40 -0.64 -6.19; Si 1.13 3.27 -6.19; Si -1.13 -3.28 -6.19; Si -3.41 0.66 -6.19; Mo -3.39 -1.96 -6.16; Mo 3.38 1.96 -6.19; Ti -0.04 -0.02 7.56; Mo -6.77 -3.92 0.55; Ti 3.00 -0.03 7.41; Ti 1.46 2.63 7.41; Ti -1.49 -2.57 7.53; Ti -2.98 -0.01 7.53; Ti 1.57 -2.64 7.54; Ti -1.51 2.68 7.54; Mo 0.02 0.02 -8.40; Ti -5.92 -3.43 5.24; Mo 6.76 3.92 -3.91; Si -2.29 -1.32 -8.38; Si 2.26 -1.30 -8.46; Si -0.01 2.61 -8.46; Si 0.01 -2.62 -8.46; Si -2.27 1.31 -8.46; Si 2.27 1.32 -8.54; Si 5.63 3.27 -6.18; Si -5.66 -3.27 -6.17; Ti 4.54 2.64 7.48; Ti -4.57 -2.64 7.55; Mo 4.51 0.01 -8.45; Mo 2.25 3.92 -8.45; Si -4.48 -2.59 -8.38; Ti 1.54 -0.83 9.76; Ti 0.04 1.76 9.76; Si 4.49 2.61 -8.54; Ti -1.54 -0.88 9.92; Ti 2.99 1.74 9.47; Ti -0.01 -3.53 9.77; Ti -3.08 1.76 9.77; Si -1.15 -0.66 -10.41; Ti -3.02 -3.54 9.71; Ti -4.58 -0.85 9.71; Mo 1.12 -1.95 -10.64; Mo -1.14 1.96 -10.64; Si 1.06 0.62 -10.81; Mo -3.38 -1.95 -10.62; Si -1.15 -3.21 -10.83; Si -3.36 0.60 -10.83; Si 3.41 -0.72 -10.84; Si 1.07 3.33 -10.84; Mo 3.38 1.96 -10.75; Mo 6.74 3.91 -8.40; Ti -6.03 -3.49 9.93; Si -5.62 -3.25 -10.41; Si 5.70 3.31 -10.81"}, "run_times": ["relaxations with the learned potential PET-MAD, which propose the guest's sites, 3 runs (81 to 108 atoms): 71 to 261 s each on 16 vCPUs (AMD EPYC).", "r²SCAN relaxation, 9 runs (81 to 108 atoms): 45 to 490 s each on 8 vCPUs (AMD EPYC, Intel Xeon).", "r²SCAN single point, with a search for lower electronic states, in the DFT code, 7 runs (81 to 108 atoms): 231 to 1,135 s each on 8 vCPUs (AMD EPYC, Intel Xeon).", "PBEsol stresses of the perfect crystal, for its lattice, in the DFT code (3 atoms): 20 s on 16 vCPUs (AMD EPYC).", "PBEsol single point, with a search for lower electronic states, in the DFT code, 6 runs (81 to 108 atoms): 78 to 403 s each on 8 vCPUs (AMD EPYC).", "RPBE stresses of the perfect crystal, for its lattice, in the DFT code (3 atoms): 19 s on 16 vCPUs (AMD EPYC).", "RPBE single point, with a search for lower electronic states, in the DFT code, 6 runs (81 to 108 atoms): 99 to 334 s each on 8 vCPUs (AMD EPYC, Intel Xeon).", "r²SCAN relaxation, in which at least one calculation stopped for want of memory, 4 runs: 247 to 701 s each on 8 vCPUs (AMD EPYC, AMD EPYC 9755, Intel Xeon).", "r²SCAN relaxation (108 atoms): 30 s on one H200.", "r²SCAN relaxation (108 atoms): 512 s on 16 vCPUs (AMD EPYC).", "r²SCAN relaxation, 3 runs (108 to 432 atoms): 14 to 33 s each on one H100.", "r²SCAN single point, with a search for lower electronic states, in the DFT code (108 atoms): 89 s on one H200.", "r²SCAN single point, with a search for lower electronic states, in the DFT code, 4 runs (108 to 432 atoms): 66 to 112 s each on one H100.", "PBEsol single point, with a search for lower electronic states, in the DFT code, 4 runs (108 to 432 atoms): 20 to 45 s each on one H100.", "PBEsol single point, with a search for lower electronic states, in the DFT code (108 atoms): 39 s on one H200.", "RPBE single point, with a search for lower electronic states, in the DFT code, 4 runs (108 to 432 atoms): 19 to 46 s each on one H100.", "RPBE single point, with a search for lower electronic states, in the DFT code (108 atoms): 40 s on one H200.", "rev-vdW-DF2 stresses of the perfect crystal, for its lattice, in the DFT code (3 atoms): 36 s on 16 vCPUs (Intel Xeon).", "rev-vdW-DF2 single point, with a search for lower electronic states, in the DFT code, 2 runs (81 atoms): 89 to 112 s each on 8 vCPUs (AMD EPYC).", "rev-vdW-DF2 single point, with a search for lower electronic states, in the DFT code, 2 runs (432 atoms): 25 to 34 s each on one H100."]}